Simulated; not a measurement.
{"reaction": "Sn(SiH3)4 → Sn(SiH3)3 + SiH3", "what": "Loss of SiH3 from tetrakis(silyl)tin as a radical, in the gas", "ligands": {"SiH3": "silyl"}, "about": "Each species is calculated as one uncharged molecule in vacuum, in its lowest form found, whatever its form in a real solid, liquid or vapour. Molecules are chosen to fill series, and some have never been made.", "series": ["Loss of SiH3 from M(SiH3)4 as a radical, in the gas", "Loss of X from SnX4 as a radical, in the gas", "Loss of SiH3 from Sn(SiH3)Z3 as a radical, in the gas"], "method": {"program": "The DFT code, in Gaussian basis sets, with all electrons and scalar relativity (X2C).", "structures": "Shapes, conformers and spins were searched with the learned potential OrbMol-v2. The lowest few of each spin were then relaxed in PBE0-D3(BJ), which also gave the harmonic vibrations. That used x2c-TZVPPall on C and H, and the energies' basis on other atoms.", "energies": "Single points on those structures, each with a search for lower electronic states, in x2c-TZVPPall (quadruple zeta from K on) with added diffuse functions, and with no counterpoise correction. Open shells are unrestricted, and so is a singlet where that lowers it. Each species has the spin that is lowest in ωB97M-V, which is the main method. ωB97M(2) is a double hybrid.", "CCSD(T)": "On restricted Hartree–Fock orbitals, in x2c-TZVPPall, plus MP2's change on going to x2c-QZVPPall with added diffuse functions. Hf to Hg instead have cc-pwCVTZ-PP and cc-pwCVQZ-PP, with core potentials. The valence is correlated, with any shells just under it, and the rest is frozen. It isn't extrapolated to a complete basis.", "thermal_terms": "An ideal gas at 1 bar, of rigid rotors with PBE0-D3(BJ)'s unscaled harmonic vibrations. The entropy of modes under about 100 cm⁻¹ is damped by Grimme's formula. Only one conformer counts, so entropies and free energies of floppy molecules are rough. All the methods share these terms, and the spin–orbit shift.", "charges_and_bond_orders": "Intrinsic charges and spin populations come from the DFT code's own form of intrinsic atomic orbitals, and bond orders are Wiberg–Mayer indices in similar orbitals.", "spin_orbit_coupling": "Its shift is that of self-consistent two-component PBE0, in a triple-zeta basis with spin–orbit core potentials on heavy atoms. A light degenerate radical has its first-order lowering instead, and a free F, Cl or Br atom has its hydride's shift plus that lowering (an atom's from the DFT code's built-in PBE atom)."}, "check_against_measurements": "On 36 measured main-group bond enthalpies (nearly all to H, halogens or alkyls, and none of them to Ga or In), ωB97M-V is off by a mean of 10 kJ/mol (3.1%), and passes the marks that were set beforehand. Its changes between like molecules are 18% off, and 40 of the 40 clear ones have the right sign. The other methods' mean errors are PBE0-D3(BJ) 4.7% on 39, r²SCAN-D4 5.4% on 39, ωB97M(2) 3.3%, CCSD(T) 3.3% on 38. Cases that the two ωB97M functionals were probably fitted to don't count for those.", "check_of_the_search": "Of 139 random reactions that were searched again, with 2.5 times the effort and other random starts, 0 of 263 species and 2 of 32 saddles came out over 4 kJ/mol lower. The largest fall in a barrier was 41 kJ/mol (13%). The reaction enthalpies moved by a mean of 0.1 kJ/mol (0.04%). That leaves out 1 whose repeat hadn't ended.", "products_less_reactants": {"enthalpy_at_298_K_kJ_per_mol": {"ωB97M-V": 267.9, "PBE0-D3(BJ)": 261.4, "r²SCAN-D4": 246.6, "ωB97M(2)": 271.2, "CCSD(T)": 265.9}, "agreement": "The 5 values agree on its sign. They span 25 kJ/mol, or 9% of ωB97M-V's.", "its_parts_kJ_per_mol": {"ωB97M-V electronic energy": 276.9, "spin–orbit shift": -0.4, "PBE0-D3(BJ) zero-point energy": -10.3, "heating to 298 K": 1.6}, "PBE0-D3(BJ)_entropy_at_298_K_J_per_mol_K": 174, "ωB97M-V_Gibbs_energy_at_1_bar_kJ_per_mol": {"298 K": 216, "500 K": 179, "700 K": 142}, "D3(BJ)_dispersion's_part_of_PBE0's_value_kJ_per_mol": 11.2}, "the_broken_bond_in_PBE0-D3(BJ)": {"ligand": "SiH3", "distances_Å": {"Sn–Si": 2.565}, "bond_order": 0.97, "relaxed_force_constant_N_per_m": 133, "ligand's_intrinsic_charge_e": -0.02, "ligand's_Bader_charge_e": -0.04, "electronic_energy_to_part_the_unrelaxed_fragments_kJ_per_mol": 272, "their_relaxation_afterwards_kJ_per_mol": {"the rest": -1, "the ligand": -1}}, "ceilings_on_the_rate": {"method": "A rough ceiling, as no path was searched: the equilibrium constant, times the rate at which the two products would rejoin if every collision of hard spheres 5 Å across did so, and at most kT/h. A barrier to rejoining, a change of spin or the need to line up makes the real rate lower, perhaps by powers of ten. It's the forward rate alone, in the high-pressure limit, so a small molecule at a reactor's pressure can be far slower, and a surface far faster. The rates aren't checked against measurements, and an error of 10 kJ/mol changes one 8-fold at 300 °C. The methods share their entropies, whose error can be tenfold too, and isn't in the spread.", "200 °C": {"log10_of_the_rate_per_s": {"ωB97M-V": -10.4, "PBE0-D3(BJ)": -9.7, "r²SCAN-D4": -8.1, "ωB97M(2)": -10.8, "CCSD(T)": -10.2}, "spread_across_methods_in_powers_of_ten": 2.7, "in_ωB97M-V": {"set_by": "the products' parting", "ΔH_kJ_per_mol": 266, "log10_of_the_prefactor_of_exp(−ΔH/RT)_per_s": 18.9}}, "300 °C": {"log10_of_the_rate_per_s": {"ωB97M-V": -5.3, "PBE0-D3(BJ)": -4.7, "r²SCAN-D4": -3.3, "ωB97M(2)": -5.6, "CCSD(T)": -5.1}, "spread_across_methods_in_powers_of_ten": 2.2, "in_ωB97M-V": {"set_by": "the products' parting", "ΔH_kJ_per_mol": 265, "log10_of_the_prefactor_of_exp(−ΔH/RT)_per_s": 18.9}}, "400 °C": {"log10_of_the_rate_per_s": {"ωB97M-V": -1.6, "PBE0-D3(BJ)": -1.1, "r²SCAN-D4": 0.0, "ωB97M(2)": -1.9, "CCSD(T)": -1.5}, "spread_across_methods_in_powers_of_ten": 1.9, "in_ωB97M-V": {"set_by": "the products' parting", "ΔH_kJ_per_mol": 263, "log10_of_the_prefactor_of_exp(−ΔH/RT)_per_s": 18.8}}}, "species": [{"species": "Sn(SiH3)4", "name": "tetrakis(silyl)tin", "formula": "H12Si4Sn", "spin": "singlet", "starts_relaxed": {"by the learned potential": 16, "by DFT, until clearly higher": 1}, "in_PBE0-D3(BJ)": {"bonds_to_the_centre": [{"ligand": "SiH3", "count": 4, "distances_Å": {"Sn–Si": 2.565}, "bond_order": 0.97, "relaxed_force_constant_N_per_m": 133, "ligand's_intrinsic_charge_e": -0.02}], "angles_degrees": {"Si–Sn–Si": [109, 110]}, "centre's_charge_e": {"intrinsic": 0.08, "Bader": 0.15}, "dipole_moment_D": 0.01, "highest_filled_level_eV": -7.61, "orbital_gap_eV": 7.06, "zero_point_energy_kJ_per_mol": 257.7, "entropy_at_298_K_J_per_mol_K": 470, "strongest_harmonic_infrared_bands_[cm⁻¹,km/mol]": [[502, 2], [837, 1544], [941, 262], [2201, 304], [2220, 587]], "atoms_Å": "Sn 0.000 0.000 0.000; Si -0.583 -2.439 0.538; H 0.062 -3.353 -0.440; H -2.055 -2.641 0.479; H -0.110 -2.792 1.902; Si -1.223 1.549 1.638; H -0.925 2.971 1.325; H -0.792 1.270 3.034; H -2.691 1.340 1.544; Si 2.533 0.340 0.209; H 3.249 -0.511 -0.778; H 2.992 -0.028 1.574; H 2.888 1.761 -0.045; Si -0.740 0.546 -2.394; H 0.011 -0.289 -3.369; H -0.484 1.978 -2.700; H -2.193 0.278 -2.560"}}, {"species": "Sn(SiH3)3", "name": "tris(silyl)tin", "formula": "H9Si3Sn", "spin": "doublet", "⟨S²⟩_in_ωB97M-V": 0.753, "starts_relaxed": {"by the learned potential": 16, "by DFT, until clearly higher": 2}, "in_PBE0-D3(BJ)": {"bonds_to_the_centre": [{"ligand": "SiH3", "count": 3, "distances_Å": {"Sn–Si": 2.567}, "bond_order": 0.99, "relaxed_force_constant_N_per_m": 126, "ligand's_intrinsic_charge_e": -0.02}], "angles_degrees": {"Si–Sn–Si": [113]}, "centre's_charge_e": {"intrinsic": 0.07, "Bader": 0.08}, "centre's_intrinsic_spin_population": 0.9, "dipole_moment_D": 0.08, "highest_filled_level_eV": -5.79, "orbital_gap_eV": 2.66, "zero_point_energy_kJ_per_mol": 192.0, "entropy_at_298_K_J_per_mol_K": 427, "strongest_harmonic_infrared_bands_[cm⁻¹,km/mol]": [[832, 1220], [937, 202], [2194, 249], [2213, 208], [2222, 236]], "atoms_Å": "Sn 0.000 0.000 0.000; Si -1.190 -1.135 -1.971; H -0.788 -2.564 -2.044; H -0.850 -0.483 -3.265; H -2.662 -1.060 -1.778; Si -0.806 2.403 0.404; H -0.466 3.294 -0.740; H -0.166 2.947 1.630; H -2.280 2.414 0.586; Si 2.557 -0.187 -0.134; H 3.094 0.503 -1.339; H 2.953 -1.618 -0.196; H 3.168 0.429 1.073"}}, {"species": "SiH3", "name": "silyl radical", "formula": "H3Si", "smiles": "[SiH3]", "spin": "doublet", "⟨S²⟩_in_ωB97M-V": 0.751}], "run_times": ["search over shapes, conformers and spins, with the learned potential OrbMol-v2, 3 runs (4 to 17 atoms): 11 to 91 s each on 4 vCPUs (AMD EPYC).", "PBE0-D3(BJ) relaxations and vibrations, in the DFT code, 2 runs (13 to 17 atoms): 209 to 265 s each on 8 vCPUs (AMD EPYC).", "single points in four functionals, with PBE0's charges and bond orders, in the DFT code, 2 runs (13 to 17 atoms): 66 to 123 s each on 8 vCPUs (AMD EPYC).", "PBE0-D3(BJ) relaxations and vibrations, in the DFT code (4 atoms): 9 s on 4 vCPUs (AMD EPYC).", "single points in four functionals, with PBE0's charges and bond orders, in the DFT code (4 atoms): 11 s on 4 vCPUs (AMD EPYC).", "PBE0 single points without and with spin–orbit coupling, in the DFT code (17 atoms): 19 s on 8 vCPUs (AMD EPYC).", "CCSD(T) in a triple-zeta basis, and MP2 in a quadruple-zeta one, in the DFT code, 2 runs (13 to 17 atoms): 228 to 265 s each on 16 vCPUs (AMD EPYC).", "PBE0 single points without and with spin–orbit coupling, in the DFT code, 2 runs (4 to 13 atoms): 4 to 55 s each on 4 vCPUs (AMD EPYC).", "CCSD(T) in a triple-zeta basis, and MP2 in a quadruple-zeta one, in the DFT code (4 atoms): 4 s on 4 vCPUs (AMD EPYC).", "PBE0-D3(BJ) single points of the two unrelaxed fragments, in the DFT code (13 atoms): 10 s on 4 vCPUs (AMD EPYC)."]}